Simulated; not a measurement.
{"formula": "Hf8NiIr3", "space_group": "C222", "property": "Bader charges", "method": {"name": "r²SCAN, with Bader's analysis of the density", "program": "our DFT code", "known_error": "In our tests on over 100 crystals, our DFT code's and VASP's mean charges of an element differed by 0.01 e in the median, and by about 0.3 e at most, in perchlorates, where our DFT code's match a calculation with all the electrons."}, "notes": ["Sites are numbered by element in the order of the structure's list, and are given only where an element's atoms differ by 0.05 e or more.", "A Bader charge is not an oxidation state: in a salt it's usually smaller, and in an alloy it also counts how the atoms share the space.", "Our own script averages the atoms' charges, and gives any maximum of the density on a bond between two like atoms of a non-metal or metalloid to those atoms.", "Electrons between the atoms, as in an electride, count as an atom's unless the density has a maximum there.", "The values leave out spin–orbit coupling."], "structure": {"cell": {"a": 5.63, "b": 9.129, "c": 9.04}, "sites": [["Hf", "4k", 0.25, 0.25, 0.0744], ["Hf", "4k", 0.25, 0.25, 0.4228], ["Hf", "8l", 0.2465, 0.0782, 0.7517], ["Ni", "2a", 0, 0, 0], ["Ir", "2b", 0, 0.5, 0], ["Ir", "2c", 0.5, 0, 0.5], ["Ir", "2d", 0, 0, 0.5]], "relaxed_in": "r²SCAN", "starting_structure": "a calculated one, made by putting other elements into a structure from the Materials Project or the Crystallography Open Database and relaxing it with the learned potential PET-OMat"}, "values": {"mean_charges_e": {"Hf": 1.13, "Ni": -1.61, "Ir": -2.48}, "charges_of_unlike_sites_e": {"Hf1": 1.03, "Hf2": 1.21, "Hf3": 1.14, "Ir1": -2.62, "Ir2": -2.41, "Ir3": -2.41}, "mean_basin_volumes_Å3": {"Hf": 17.1, "Ni": 18.8, "Ir": 25.5}}, "ground_state": {"method": "r²SCAN", "program": "our DFT code", "energy_above_hull_meV_per_atom": 57, "magnetic_order": "none"}, "run_times": {"this_property": ["Our DFT code, r²SCAN single point with Bader charges (12 atoms, 384 k-points): 53 s on 16 vCPUs (Intel Xeon)."]}}